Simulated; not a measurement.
{"formula": "Ca3SnO", "space_group": "Pm-3m", "property": "elastic stiffness", "method": {"name": "r²SCAN, from the stresses under strains of about 1% with the atoms relaxed, at 0 K", "program": "dft", "known_error": "In our tests of r²SCAN on semiconductors and insulators without moments, the bulk modulus was typically 6% from the measured one (167 crystals), and the shear modulus 4%, mostly too high (57)."}, "notes": ["The constants are the independent ones, in Voigt's notation.", "The first three moduli are a polycrystal's, as Hill's means of Reuss's and Voigt's bounds, and they give the sound speeds and the Debye temperature. The hydrostatic bulk modulus is a single crystal's, in the limit of zero pressure. The minimum conductivity is Cahill's estimate of what vibrations alone would carry in the same solid fully disordered, at high temperature, and isn't the crystal's.", "An elastically stable crystal can still have unstable vibrations.", "The values leave out spin–orbit coupling.", "The remaining notes are on the crystal's structure and ground state.", "With spin–orbit coupling a gap in r²SCAN is usually too narrow, so it needn't be nearer the real one than the gap without."], "caution": "The crystal's structure or ground state is in some doubt; see the notes after the results.", "structure": {"cell": {"a": 4.817}, "sites": [["Ca", "3c", 0, 0.5, 0.5], ["Sn", "1a", 0, 0, 0], ["O", "1b", 0.5, 0.5, 0.5]], "relaxed_in": "r²SCAN", "starting_structure": "a measured one from the Crystallography Open Database"}, "values": {"bulk_modulus_GPa": 60.4, "shear_modulus_GPa": 51.7, "young_modulus_GPa": 121, "poisson_ratio": 0.17, "elastically_stable": true, "elastic_constants_GPa": {"C11": 122, "C12": 29.7, "C44": 55.9}, "density_g_per_cm3": 3.79, "hydrostatic_bulk_modulus_GPa": 60.4, "bulk_modulus_bounds_GPa": [60.4, 60.4], "shear_modulus_bounds_GPa": [51.5, 52.0], "universal_anisotropy_index": 0.04, "bulk_over_shear_modulus": 1.17, "young_moduli_along_x_y_z_GPa": [110, 110, 110], "linear_compressibilities_along_x_y_z_per_TPa": [5.52, 5.52, 5.52], "longitudinal_sound_speed_km_per_s": 5.84, "transverse_sound_speed_km_per_s": 3.7, "mean_sound_speed_km_per_s": 4.07, "debye_temperature_K": 430, "minimum_lattice_thermal_conductivity_W_per_m_K": 0.93}, "ground_state": {"method": "r²SCAN", "program": "dft", "energy_above_hull_meV_per_atom": 0, "magnetic_order": "none"}, "notes_on_the_results": {"notes": ["The remaining notes are on the crystal's structure and ground state.", "In r²SCAN, a gap as narrow as this crystal's is often half the real one, or less."]}, "run_times": {"this_property": ["r²SCAN relaxation in a fixed cell for the elastic constants, 2 runs (5 atoms, 14×14×14 k-mesh, 1 step): 11 s each on 16 vCPUs (AMD EPYC)."]}}